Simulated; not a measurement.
{"formula": "Co3Ir2", "space_group": "P2/c", "property": "orbital make-up of the electronic states", "method": {"name": "r²SCAN, with Löwdin's projections of the states", "program": "our DFT code", "known_error": "In our tests on 61 crystals, our DFT code and VASP agreed within 0.05 eV on a centre and 1 point on a share nine times in ten, but another choice of orbitals often changes a share by 10 to 60% of itself, and typically moves a centre by 0.1 eV, or by 0.3 for an early metal's d and 0.7 for a metal's p."}, "notes": ["Our DFT code projects the states on free atoms' orbitals, made orthogonal by Löwdin's method, and our own script averages over energy, so counts and shares are approximate.", "A shell's centre is the mean energy of the middle 80% of its filled states, over all its element's atoms, and its marks are the means around their 10% and 90% points. Its count includes its share of the bonds, so a formally empty shell has one too.", "Energies are from the Fermi level, and states are counted down to −12 eV. A shell may have gaps between its marks, so its centre is a mean and needn't be a level. Weight in a distant band can pull a mark far out, and the centre too.", "Densities of states are of both spins, and are converged to about 5%, except beside narrow peaks and in dips. Those at the Fermi level are averaged over about 0.1 eV, so beside a steep edge they take in its tail.", "The rest of the states lies in shells that aren't named, such as most elements' outer s, or in no orbital, as between the atoms. Most metals' empty p shells aren't projected on, so their neighbours' counts and shares take in part of that weight.", "These states are calculated without spin–orbit coupling, which would split Ir 5d.", "The remaining notes are on the crystal's structure and ground state.", "r²SCAN puts the magnetic metals Cr, Fe and Co too low in energy beside many of their compounds, so one that has been made can seem unstable, most of all where that element is among its competing phases.", "r²SCAN can give a metal moments that are too large, or that the real one lacks, and can choose the wrong order."], "structure": {"cell": {"a": 11.41, "b": 4.479, "c": 4.933, "beta": 96.78}, "sites": [["Co", "2e", 0, 0.0824, 0.25], ["Co", "2f", 0.5, 0.589, 0.25], ["Co", "4g", 0.0856, 0.4083, 0.9189], ["Co", "4g", 0.409, 0.086, 0.3668], ["Ir", "4g", 0.1962, 0.0958, 0.5763], ["Ir", "4g", 0.3099, 0.4073, 0.9742]], "relaxed_in": "r²SCAN", "starting_structure": "a calculated one from the Alexandria database"}, "values": {"filled_shells": {"Co 3d": {"electrons_per_atom": 7.7, "centre_eV": -2.84, "lower_mark_eV": -5.1, "upper_mark_eV": -0.8}, "Ir 5d": {"electrons_per_atom": 8.0, "centre_eV": -3.72, "lower_mark_eV": -6.3, "upper_mark_eV": -0.9}}, "states_at_the_fermi_level_per_eV_per_atom": 0.86, "mean_states_per_eV_per_atom_in_ranges_from_the_fermi_level": {"−1.5 to 0 eV": 1.14, "−0.3 to 0 eV": 0.85, "0 to 0.3 eV": 0.82, "0 to 1.5 eV": 1.1}, "shares_at_the_fermi_level_percent": {"Co 3d": 55, "Ir 5d": 37, "the rest": 9}, "states_at_the_fermi_level_per_eV_per_atom_of_its_element": {"Co 3d": 0.79, "Ir 5d": 0.79}}, "ground_state": {"method": "r²SCAN", "program": "our DFT code", "energy_above_hull_meV_per_atom": 72, "magnetic_order": "ferromagnetic"}, "notes_on_the_results": {"notes": ["Within 1.5 eV of the Fermi level the density of states, per eV and atom and averaged over about 0.1 eV, is highest (1.40) at +0.95 eV. Within 1.5 eV of the Fermi level it is lowest (0.81) at +0.15 eV."]}, "run_times": {"this_property": ["Our DFT code, r²SCAN single point with density of states (20 atoms, 224 k-points, 1,260-point k-mesh for the density of states, spin-polarised): 8.9 min on 16 vCPUs (Intel Xeon)."]}}